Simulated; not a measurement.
{"formula": "Sr2TaNb4O9", "space_group": "P4/mmm", "property": "orbital make-up of the electronic states", "method": {"name": "r²SCAN, with Löwdin's projections of the states", "program": "our DFT code", "known_error": "In our tests on 61 crystals, our DFT code and VASP agreed within 0.05 eV on a centre and 1 point on a share nine times in ten, but another choice of orbitals often changes a share by 10 to 60% of itself, and typically moves a centre by 0.1 eV, or by 0.3 for an early metal's d and 0.7 for a metal's p."}, "notes": ["Our DFT code projects the states on free atoms' orbitals, made orthogonal by Löwdin's method, and our own script averages over energy, so counts and shares are approximate.", "A shell's centre is the mean energy of the middle 80% of its filled states, over all its element's atoms, and its marks are the means around their 10% and 90% points. Its count includes its share of the bonds, so a formally empty shell has one too.", "What a shell has below the lowest energy that is counted, as in the 2s bands of N, O and F, is left out, so its count can be short.", "Energies are from the Fermi level, and states are counted down to −12 eV. A shell may have gaps between its marks, so its centre is a mean and needn't be a level. Weight in a distant band can pull a mark far out, and the centre too.", "Densities of states are of both spins, and are converged to about 5%, except beside narrow peaks and in dips. Those at the Fermi level are averaged over about 0.1 eV, so beside a steep edge they take in its tail.", "The rest of the states lies in shells that aren't named, such as most elements' outer s, or in no orbital, as between the atoms. Most metals' empty p shells aren't projected on, so their neighbours' counts and shares take in part of that weight.", "The empty d shell of Sr is projected on for the shares, and not for the counts.", "The d shell of Sr is wide enough to take in part of the neighbours' states, so its weight at the Fermi level can be too high.", "These states are calculated without spin–orbit coupling, which would split Ta 5d."], "values": {"filled_shells": {"Ta 5d": {"electrons_per_atom": 2.6, "centre_eV": -6.68, "lower_mark_eV": -8.2, "upper_mark_eV": -1.5}, "Nb 4d": {"electrons_per_atom": 3.5, "centre_eV": -3.8, "lower_mark_eV": -8.0, "upper_mark_eV": -0.7}, "O 2p": {"electrons_per_atom": 5.0, "centre_eV": -6.25, "lower_mark_eV": -8.1, "upper_mark_eV": -4.5}}, "states_at_the_fermi_level_per_eV_per_atom": 0.14, "mean_states_per_eV_per_atom_in_ranges_from_the_fermi_level": {"−1.5 to 0 eV": 0.18, "−0.3 to 0 eV": 0.15, "0 to 0.3 eV": 0.17, "0 to 1.5 eV": 0.41}, "shares_at_the_fermi_level_percent": {"Nb 4d": 67, "Ta 5d": 17, "O 2p": 11, "Sr 4d": 2, "the rest": 3}, "states_at_the_fermi_level_per_eV_per_atom_of_its_element": {"Sr 4d": 0.02, "Ta 5d": 0.38, "Nb 4d": 0.37, "O 2p": 0.027}}, "structure": {"cell": {"a": 4.147, "c": 12.057}, "sites": [["Sr", "2g", 0, 0, 0.1751], ["Ta", "1c", 0.5, 0.5, 0], ["Nb", "2e", 0, 0.5, 0.5], ["Nb", "2h", 0.5, 0.5, 0.3362], ["O", "1b", 0, 0, 0.5], ["O", "2f", 0, 0.5, 0], ["O", "2h", 0.5, 0.5, 0.1603], ["O", "4i", 0, 0.5, 0.3225]], "relaxed_in": "r²SCAN", "starting_structure": "a calculated one, made by putting other elements into a structure from the Materials Project or the Crystallography Open Database and relaxing it with the learned potential PET-OMat"}, "ground_state": {"method": "r²SCAN", "program": "our DFT code", "energy_above_hull_meV_per_atom": 8, "magnetic_order": "none"}, "notes_on_the_results": {"notes": ["Within 1.5 eV of the Fermi level the density of states, per eV and atom and averaged over about 0.1 eV, is highest (0.72) at +1.25 eV. Within 1.5 eV of the Fermi level it is lowest (0.096) at −1.45 eV."]}, "run_times": {"this_property": ["Our DFT code, r²SCAN single point with density of states, 2 runs (16 atoms, 243 k-points, 1,536-point k-mesh for the density of states): 23 s each on 16 vCPUs (AMD EPYC).", "Of these, the runs added for the analysis of the shells (methods run: r²SCAN) used 6.1 vCPU-minutes.", "Of these, the runs added for the analysis of the Fermi level (methods run: r²SCAN) used 6.1 vCPU-minutes.", "A calculation may also rest on runs that weren't added for it."]}}